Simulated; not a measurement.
{"formula": "TlScIn2Br6", "space_group": "R-3", "property": "relaxed structure and formation energy", "method": {"name": "r²SCAN+rVV10", "program": "our DFT code"}, "notes": ["A learned potential took the relaxation's first steps, and DFT finished it. No distortion of lower symmetry was looked for, except any that an order of spins or orbitals brings, so the crystal may be unstable against one.", "The values with spin–orbit coupling rest on a further run, with no atom moved. All the others leave it out. In our tests on six compounds, our DFT code and VASP differed by 0.01 eV per atom on average in the coupling's effect on the formation energy.", "The hull is built from a list of measured and predicted phases of these elements, in the same method. Most of those were relaxed by a learned potential and then loosely by DFT, which in a few left the potential's cell as it was.", "In our tests the cohesive energies of 22 transition metals missed by 0.4 eV per atom on average, and a compound carries its elements' errors in proportion.", "Without spin–orbit coupling, which lowers free atoms of Tl, Pb, Bi and Po, the cohesive energy is too high.", "Our list of phases has no other structure of this formula, so none was compared.", "The gap of a halide in r²SCAN+rVV10 is typically 25 to 35% too narrow, by our tests."], "caution": "Some of these results are doubtful; see the notes after them.", "structure": {"cell": {"a": 8.406, "c": 16.696}, "sites": [["Tl", "3a", 0, 0, 0], ["Sc", "3b", 0, 0, 0.5], ["In", "6c", 0, 0, 0.2636], ["Br", "18f", 0.0349, 0.2706, 0.5923]], "relaxed_in": "r²SCAN+rVV10", "before_relaxation": {"source": "a calculated one from the Alexandria database", "space_group": "R3", "cell": {"a": 8.004, "c": 20.455}, "sites": [["Tl", "3a", 0, 0, 0], ["Sc", "3a", 0, 0, 0.4911], ["In", "3a", 0, 0, 0.288], ["In", "3a", 0, 0, 0.7978], ["Br", "9b", 0.0361, 0.4133, 0.2285], ["Br", "9b", 0.0782, 0.6895, 0.0762]]}}, "values": {"formation_energy_eV_per_atom": -1.237, "energy_above_hull_meV_per_atom": 39, "cohesive_energy_eV_per_atom": 3.31, "band_gap_eV": 2.74, "gap_is_direct": false, "least_direct_gap_eV": 2.75, "density_g_per_cm3": 4.67, "volume_Å3_per_atom": 34.05, "magnetic_order": "none", "formation_energy_with_spin_orbit_eV_per_atom": -1.214, "band_gap_with_spin_orbit_eV": 2.64, "least_direct_gap_with_spin_orbit_eV": 2.66, "dimensions_of_bonding": 3, "is_polar": false, "nearest_neighbours_Å": {"Sc–Br": 2.64, "In–Br": 3.22, "Tl–Br": 3.25}, "neighbours": {"Tl": "6 Br at 3.25 Å", "Sc": "6 Br at 2.64 Å [ScBr₆ octahedron]", "In": "6 Br (3 at 3.22 and 3 at 3.39 Å)", "Br": "1 Sc at 2.64 Å, 2 In at 3.22 and 3.39 Å and 1 Tl at 3.25 Å"}, "shortest_distances_of_other_pairs_Å": {"Sc–In": 3.95}, "lowest_mixture_of_other_formulas": [{"formula": "InBr", "space_group": "Cmcm", "share_of_atoms": 0.4, "formation_energy_eV_per_atom": -0.741, "structure_is_from": "the Materials Project"}, {"formula": "Tl3ScBr6", "space_group": "P4_2/m", "share_of_atoms": 0.333, "formation_energy_eV_per_atom": -1.377, "structure_is_by_analogy": true}, {"formula": "ScBr3", "space_group": "R-3", "share_of_atoms": 0.267, "formation_energy_eV_per_atom": -1.954, "structure_is_by_analogy": true}], "energy_above_that_mixture_meV_per_atom": 39}, "notes_on_the_results": {"notes": ["The crystal's relaxation moved far from the starting structure.", "The crystal's relaxation began in space group R3 with 10 atoms in the primitive cell, and ended within 0.03 Å of the higher symmetry of space group R-3.", "Through its 6 Br, Tl shares edges with 6 In, and corners with 6 Sc. Through its 6 Br, Sc shares faces with 2 In, and corners with 6 Tl and 6 In. Through its 6 Br, In shares a face with 1 Sc, edges with 3 Tl and 3 In, and corners with 3 Sc.", "The formation energy is relative to hcp Tl, hcp Sc (ferromagnetic in r²SCAN+rVV10, unlike the real metal; the moments lower that metal by about 40 meV per Sc atom), fcc In and solid Br₂.", "No moments survive from a start with parallel spins.", "The band gap is indirect, from a point near k = (0, 0, 0.83) to the zone-boundary point k = (0, 0, 1.5). At their nearest, the two edges' k-points lie 0.25 Å⁻¹ apart. The least direct gap lies at the zone-boundary point k = (0, 0, 1.5). Here k is in the reciprocal axes of the conventional cell."], "on_the_method": {"known_error": "On compounds with a large volume per atom in our tests, it missed measured formation enthalpies by 0.06 eV per atom and volumes by 1.7% on average. Its competing phases and elements may have used any of our builds. Put on one zero, their energies agreed within 0.13 meV per atom in nine of ten, but about one magnetic run in fifty ended in another state."}}, "run_times": {"relaxation_and_ground_state": ["The learned potential PET-MAD, first guess at the structure, which DFT may not use (10 atoms): 11 s on 4 vCPUs (Intel Xeon).", "Our DFT code, r²SCAN+rVV10 single point, 2 runs (10 atoms, 3×3×3 k-mesh): 8 s and 12 s (spin-polarised) on 4 vCPUs (Intel Xeon).", "Our DFT code, r²SCAN+rVV10 relaxation, 2 runs (10 atoms, 3×3×3 k-mesh): 12 s (3 steps) and 31 s (11 steps) on 4 vCPUs (Intel Xeon).", "Our DFT code, r²SCAN+rVV10 relaxation (10 atoms, 5×5×5 k-mesh, 2 steps): 9 s on 16 vCPUs (Intel Xeon).", "Our DFT code, r²SCAN+rVV10 single point with band energies (10 atoms, 3×3×3 k-mesh, bands at 48 k-points): 15 s on 16 vCPUs (Intel Xeon).", "Our DFT code, r²SCAN+rVV10 single point with band energies (10 atoms, 3×3×3 k-mesh, bands at 10 k-points): 14 s on 4 vCPUs (Intel Xeon).", "Our DFT code, r²SCAN+rVV10+SOC single point with band energies (10 atoms, 3×3×3 k-mesh, bands at 8 k-points): 9 s on 16 vCPUs (AMD EPYC).", "Together these used 15 vCPU-minutes."]}}